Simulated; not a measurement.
{"formula": "BaZnGa3", "space_group": "I-4m2", "property": "electric field gradients and quadrupole couplings", "method": {"name": "r²SCAN", "program": "dft", "known_error": "In our tests on 74 crystals, 83 quadrupole couplings of various elements lay typically 10% from the measured ones, and within 25% four times in five, though small ones can be far off."}, "notes": ["The gradients are for atoms at rest. Vzz is the tensor's principal value of largest size. A coupling is the size of eQVzz/h, for the isotope's tabulated quadrupole moment Q (Stone, IAEA, INDC(NDS)-0833, 2021). A site's number counts its element's sites in the structure's order."], "caution": "Some of these results are doubtful; see the notes after them.", "values": {"sites": {"Ba": {"Vzz_1e21_V_per_m2": 4.29, "asymmetry": 0.0, "isotope": "137Ba", "quadrupole_coupling_size_MHz": 24.5, "highest_NQR_line_MHz": 12.2}, "Zn": {"Vzz_1e21_V_per_m2": -3.97, "asymmetry": 0.0, "isotope": "67Zn", "quadrupole_coupling_size_MHz": 11.7, "highest_NQR_line_MHz": 3.52}, "Ga1": {"Vzz_1e21_V_per_m2": -5.32, "asymmetry": 0.0, "Vzz_axis": "along c", "isotope": "69Ga", "quadrupole_coupling_size_MHz": 22.0, "highest_NQR_line_MHz": 11.0}, "Ga2": {"Vzz_1e21_V_per_m2": -1.25, "asymmetry": 0.29, "Vzz_axis": "at right angles to c", "isotope": "69Ga", "quadrupole_coupling_size_MHz": 5.15, "highest_NQR_line_MHz": 2.61}}}, "structure": {"cell": {"a": 4.485, "c": 10.953}, "sites": [["Ba", "2a", 0, 0, 0], ["Zn", "2c", 0, 0.5, 0.25], ["Ga", "2d", 0, 0.5, 0.75], ["Ga", "4e", 0, 0, 0.3788]], "relaxed_in": "r²SCAN", "starting_structure": "a calculated one from the Alexandria database"}, "ground_state": {"method": "r²SCAN", "program": "dft", "energy_above_hull_meV_per_atom": 5, "magnetic_order": "none"}, "notes_on_the_results": {"notes": ["At Ga2, a coarser mesh of k-points changes the gradient by 11%.", "By Löwdin's projections, Ga1's p orbital along the axis of Vzz holds 0.75 electrons, and the two across it 0.72 each on average; Ga2's p orbital along the axis of Vzz holds 0.92 electrons, and the two across it 0.74 each on average. These counts move charge from anions to cations, so they compare only between sites with like neighbours, and to about 0.03 electron. In our tests an imbalance of under 0.2 electron followed the gradient poorly.", "At Ba and Zn, a coarser mesh of k-points may change the gradient by up to a quarter, or by 0.04 × 10²¹ V/m² where it is small."]}, "run_times": {"this_property": ["r²SCAN single point with electric field gradients, 2 runs (5 atoms): 26 s (1,600 k-points) and 41 s (3,888 k-points) on 4 vCPUs (AMD EPYC).", "r²SCAN single point (5 atoms, 864 k-points): 28 s on 4 vCPUs (AMD EPYC).", "Together these used 6.3 vCPU-minutes."]}}